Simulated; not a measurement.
{"formula": "Ti4AuGeC2", "space_group": "P-6m2", "property": "electric field gradients and quadrupole couplings", "method": {"name": "r²SCAN", "program": "dft", "known_error": "These runs use's own PAW data, which differ from the ground state's."}, "notes": ["The gradients are for atoms at rest. Vzz is the tensor's principal value of largest size. A coupling is the size of eQVzz/h, for the isotope's tabulated quadrupole moment Q (Stone, IAEA, INDC(NDS)-0833, 2021). A site's number counts its element's sites in the structure's order.", "Spin–orbit coupling is left out, which can move the gradients at and beside Au. In our tests it moved some heavy elements' by next to nothing, and Bi's in Bi₂Se₃ by over half."], "caution": "Some of these results are doubtful; see the notes after them.", "structure": {"cell": {"a": 3.074, "c": 13.271}, "sites": [["Ti", "2g", 0, 0, 0.343], ["Ti", "2h", "1/3", "2/3", 0.1686], ["Au", "1a", 0, 0, 0], ["Ge", "1d", "1/3", "2/3", 0.5], ["C", "2i", "2/3", "1/3", 0.2554]], "relaxed_in": "r²SCAN", "starting_structure": "a calculated one from the Open Quantum Materials Database"}, "values": {"sites": {"Ti1": {"Vzz_1e21_V_per_m2": 1.13, "asymmetry": 0.0, "isotope": "49Ti", "quadrupole_coupling_size_MHz": 6.77, "highest_NQR_line_MHz": 1.45}, "Ti2": {"Vzz_1e21_V_per_m2": 1.98, "asymmetry": 0.0, "isotope": "49Ti", "quadrupole_coupling_size_MHz": 11.8, "highest_NQR_line_MHz": 2.54}, "Au": {"Vzz_1e21_V_per_m2": -35.5, "asymmetry": 0.0, "Vzz_axis": "along c", "isotope": "197Au", "quadrupole_coupling_size_MHz": 469, "highest_NQR_line_MHz": 235}, "Ge": {"Vzz_1e21_V_per_m2": -22.1, "asymmetry": 0.0, "isotope": "73Ge", "quadrupole_coupling_size_MHz": 105, "highest_NQR_line_MHz": 17.5}, "C": {"Vzz_1e21_V_per_m2": 0.12, "asymmetry": 0.0}}}, "ground_state": {"method": "r²SCAN", "program": "dft", "energy_above_hull_meV_per_atom": 34, "magnetic_order": "none"}, "notes_on_the_results": {"notes": ["By Löwdin's projections in the DFT code, Au's d orbitals hold 9.61 electrons, and dxy + dx²−y² − (dxz + dyz)/2 − dz² is +0.07, with z along the axis of Vzz. These counts move charge from anions to cations, so they compare only between sites with like neighbours, and to about 0.03 electron. A positive imbalance makes Vzz more positive, but uneven p orbitals, which aren't counted, often outweigh it.", "The gradient at Au is less sure than the known error says. Those of linear gold(I) were 11 to 38% too small, and those of square-planar gold(III) up to 1.9 mm/s off, most of all where the measured one is near zero.", "At Ti1, Ti2, Ge and C, a coarser mesh of k-points may change the gradient by up to a quarter, or by 0.04 × 10²¹ V/m² where it is small."]}, "run_times": {"this_property": ["r²SCAN single point with electric field gradients (8 atoms, 5,103 k-points): 38 s on 4 vCPUs (Intel Xeon).", "r²SCAN single point with electric field gradients on a coarser k-mesh as a check (8 atoms, 2,205 k-points): 66 s on 4 vCPUs (Intel Xeon).", "r²SCAN single point (8 atoms, 1,024 k-points): 17 s on 4 vCPUs (AMD EPYC).", "Together these used 8.1 vCPU-minutes."]}}